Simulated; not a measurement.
{"formula": "BaBiBS4", "space_group": "C2/m", "property": "lattice thermal conductivity", "of": {"temperature_K": 300}, "method": {"name": "harmonic phonons by finite displacements in r²SCAN", "program": "Our DFT code for the forces and phonopy 4.13 for the interpolation, with our own scripts for the force constants and sums", "known_error": "In our tests of r²SCAN, 11 of 136 crystals with a measured structure had an imaginary mode, and in 7 crystals whose lowest mode was at 20i to 73i cm⁻¹, VASP's lay within 9 cm⁻¹ of it."}, "notes": ["Wavevectors q are in the reciprocal axes of the conventional cell.", "The vibrations are calculated without spin–orbit coupling, which can shift them with such heavy atoms.", "The remaining notes are on the crystal's structure and ground state.", "Without spin–orbit coupling, the gap in r²SCAN of a compound of Pb, Bi or Po can be far wider than the real one, as it is in PbTe and Bi₂Te₃.", "With spin–orbit coupling a gap in r²SCAN is usually too narrow, so it needn't be nearer the real one than the gap without."], "caution": "Some of these results are doubtful; see the notes after them.", "structure": {"cell": {"a": 15.173, "b": 6.269, "c": 7.676, "beta": 101.29}, "sites": [["Ba", "4i", 0.1805, 0, 0.1905], ["Bi", "4i", 0.4515, 0, 0.2419], ["B", "4i", 0.1041, 0, 0.656], ["S", "4i", 0.0348, 0, 0.82], ["S", "4i", 0.3397, 0, 0.9546], ["S", "8j", 0.1395, 0.2477, 0.5708]], "relaxed_in": "r²SCAN", "starting_structure": "a measured one from the Crystallography Open Database"}, "values": {"conductivity_W_per_m_K": null}, "ground_state": {"method": "r²SCAN", "program": "our DFT code", "energy_above_hull_meV_per_atom": 0, "magnetic_order": "none"}, "notes_on_the_results": {"notes": ["No conductivity was calculated, since the Boltzmann equation needs every phonon to be real.", "There are imaginary modes at 4 of the 6 wavevectors that were calculated. The lowest calculated mode is 34i cm⁻¹ at q = (1, 0, 1/2). It has 52% of its kinetic energy on S, 25% on Bi and 21% on Ba, and moves the atoms mostly along b. S moves furthest. So the crystal would distort at 0 K, unless zero-point motion prevents it. Heat can make such a structure stable, which harmonic phonons can't show."]}, "run_times": {"this_property": ["Our DFT code, r²SCAN single point (14 atoms, 72 k-points): 18 s on 4 vCPUs (AMD EPYC).", "Our DFT code, r²SCAN single point, 107 runs: from 8 s (14 atoms, 72 k-points) to 29 s (28 atoms, 36 k-points) on 16 vCPUs, summing to 34 min.", "Our DFT code, r²SCAN DFPT permittivity and Born charges with their ground state (14 atoms, 48 k-points, further k-points of its own for the field's response): 34 s on 16 vCPUs (AMD EPYC).", "phonopy, phonon spectrum and thermal properties from given force constants (14 atoms): 4 s on 4 vCPUs (AMD EPYC).", "phonopy, phonon density of states from given force constants (14 atoms): 2 s on 4 vCPUs (AMD EPYC).", "Together these used 9.3 vCPU-hours."]}}